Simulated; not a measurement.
{"formula": "MgInVS4", "space_group": "Imma", "property": "magnetic ground state among collinear orders", "method": {"name": "r²SCAN", "program": "dft", "known_error": "On insulators without a U in our tests, it told rightly whether a magnet has a net moment or is an antiferromagnet in 124 of 135, missed measured ordered moments by 0.4 μB on average, and gave an order to 9 of 22 that really have none. Its competing phases and elements may have used any of our builds. Put on one zero, their energies agreed within 0.13 meV per atom in nine of ten, but about one magnetic run in fifty ended in another state."}, "notes": ["The moments are spins alone, and a site's is that within a sphere whose radius is about 0.4 of its atom's shortest bond.", "A label such as S1 counts that element's sites, in the structure's order."], "caution": "Some of these results are doubtful; see the notes after them.", "structure": {"cell": {"a": 7.277, "b": 7.46, "c": 10.784}, "sites": [["Mg", "4e", 0, 0.25, 0.6242], ["In", "4a", 0, 0, 0], ["V", "4c", 0.25, 0.25, 0.25], ["S", "8h", 0, 0.024, 0.246], ["S", "8i", 0.2435, 0.25, 0.0197]], "relaxed_in": "r²SCAN", "starting_structure": "a calculated one from the Alexandria database"}, "values": {"magnetic_order": "antiferromagnetic", "kind_of_order_is_decided_in_this_method": true, "net_moment_μB_per_formula_unit": 0.0, "site_moments_μB": {"V": [1.75, -1.75], "S1": [0.04, -0.04]}, "list_of_orders_from_another_structure_or_filling": [{"order": "the ground state's order (spins opposed in none of the V–V pairs at 3.33 Å, none at 3.91 Å and half at 6.56 Å)", "energy_meV_per_magnetic_atom": -11.2}, {"order": "parallel spins", "energy_meV_per_magnetic_atom": 0}, {"order": "spins opposed in none of the V–V pairs at 3.33 Å, all at 3.91 Å and half at 6.56 Å", "energy_meV_per_magnetic_atom": 10.7}, {"order": "spins opposed in none of the V–V pairs at 3.33 Å, none at 3.91 Å and all at 6.56 Å", "energy_meV_per_magnetic_atom": 19.4}, {"order": "spins opposed in all of the V–V pairs at 3.33 Å, all at 3.91 Å and all at 6.56 Å", "energy_meV_per_magnetic_atom": 22}]}, "ground_state": {"method": "r²SCAN", "program": "dft", "energy_above_hull_meV_per_atom": 50}, "notes_on_the_results": {"notes": ["By their coarse meshes of k-points, the list's energies can be several meV off.", "The runs in the list of orders had another structure, spin state or filling of the orbitals than the ground state, so their energies don't measure the coupling of its spins.", "The crystal's relaxation began in space group Imm2 with 14 atoms in the primitive cell, and ended within 0.03 Å of the higher symmetry of space group Imma.", "Spins are parallel out to 3.64 Å, and opposed in half of the V–V pairs at 6.56 Å and in none at 7.28 Å. The spins form alternating (011) layers, 6.1 Å apart.", "This is the lowest state found from nine collinear starts. The list's distances and energies, per V, are from rougher runs with fewer k-points, on the structure to which parallel spins first relaxed. With the two compared states relaxed and with the full k-points, this state lies 5.6 meV per V below parallel spins. The list leaves out further states, from +23 up. In the list, the states at 0, +10.7 and +19.4 are metals.", "Parallel spins gain 48 meV per V by a distortion that changes the crystal's symmetry, to which an opposed order led, and the comparison allows for that.", "In its magnetic order, a distortion strains the crystal by up to 0.4% and shifts atoms by up to 0.02 Å, which is averaged out in the structure that is given.", "Without a U, the gap in r²SCAN of a compound with moments on an open d shell can be several times too narrow."]}}